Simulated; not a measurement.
{"formula": "LiGaCl4", "space_group": "P2_1/c", "property": "surface energy and band edges", "of": {"face": "(1 0 0)", "termination": "Cl, with Li at 0.55 Å beneath it as cut"}, "method": {"name": "r²SCAN on a slab, with HSE06 for the band edges that are marked so", "program": "dft", "known_error": "In our tests on ten faces, ionisation energies were on average 0.4 eV off in HSE06 and 0.8 in r²SCAN, and up to 1.1 and 1.7 too low (MgO), and seven faces' affinities 0.3 and 0.4 eV off on average, and up to 0.9 and 1.2; the surface energy is untested."}, "notes": ["The cut breaks 9.5 Li–Cl (2.65 to 2.73 Å) bonds per nm², for the two new faces together.", "The slab is bare and stoichiometric. A learned potential (PET-OMat) chose its cut and starting positions, from which r²SCAN relaxed it, with its middle held. A reconstruction may have been missed.", "The remaining notes are on the crystal's structure and ground state.", "The gap of a halide in r²SCAN is typically 25 to 35% too narrow, by our tests."], "caution": "Some of these results are doubtful; see the notes after them.", "values": {"surface_energy_J_per_m2": 0.079, "ionisation_energy_eV": 8.19, "electron_affinity_eV": 3.0, "ionisation_energy_hse06_eV": 8.8, "electron_affinity_hse06_eV": 2.74, "gap_at_face_eV": 5.19, "tensile_surface_stress_averaged_over_directions_N_per_m": 0.0, "outer_atoms_move_out_from_slab_middle_A": {"Cl": 0.02}}, "structure": {"cell": {"a": 7.026, "b": 6.546, "c": 12.919, "beta": 92.95}, "sites": [["Li", "4e", 0.1488, 0.019, 0.3683], ["Ga", "4e", 0.2987, 0.1734, 0.6021], ["Cl", "4e", 0.0699, 0.1894, 0.1903], ["Cl", "4e", 0.1871, 0.6358, 0.0674], ["Cl", "4e", 0.3096, 0.1819, 0.9509], ["Cl", "4e", 0.432, 0.6767, 0.8086]], "relaxed_in": "r²SCAN", "starting_structure": "a calculated one from the Materials Project", "slab": {"atoms": 72, "thickness_A": 21.0, "surface_cell": {"a": 6.55, "b": 12.92, "gamma": 90.0}}}, "ground_state": {"method": "r²SCAN", "program": "dft", "energy_above_hull_meV_per_atom": 0, "magnetic_order": "none"}, "notes_on_the_results": {"notes": ["The face is weakly bound and r²SCAN lacks long-range dispersion forces, so its surface energy may be too low.", "Another cut of this face gives 0.1 J/m²."]}, "run_times": {"this_property": ["The learned potential PET-OMat, first guess at the structure, which DFT may not use (24 atoms): 16 s on 4 vCPUs (AMD EPYC).", "The learned potential PET-OMat, screening and relaxations of candidate slabs, 4 runs: from 80 s (at most 128 atoms, 1 face) to 12 min (at most 128 atoms, 13 faces) on 16 vCPUs (AMD EPYC), summing to 23 min.", "r²SCAN relaxation in a fixed cell, 10 runs (cell with vacuum): from 15 s (24 atoms, 9 k-points, 5 steps) to 69 s (72 atoms, 6 k-points, 8 steps) on 16 vCPUs (AMD EPYC), summing to 6.3 min.", "r²SCAN single point, 9 runs (cell with vacuum): from 15 s (48 atoms, 6 k-points) to 36 s (72 atoms, 8 k-points) on 16 vCPUs (AMD EPYC), summing to 3.5 min.", "r²SCAN single point, 9 runs: from 18 s (24 atoms, 4 k-points, cell with vacuum) to 42 s (24 atoms, 12 k-points, cell with vacuum) on 4 vCPUs (AMD EPYC), summing to 4.2 min.", "r²SCAN single point with band energies, 5 runs (cell with vacuum): from 42 s (48 atoms, 12 k-points, bands at 16 k-points) to 90 s (72 atoms, 6 k-points, bands at 17 k-points) on 16 vCPUs (AMD EPYC), summing to 5.3 min.", "r²SCAN single point with band energies, 2 runs (24 atoms, bands at 1 k-point): 16 s (8 k-points) and 19 s (18 k-points) on 4 vCPUs (AMD EPYC).", "HSE06 single point, 6 runs: from 17 s (24 atoms, 8 k-points) to 48 s (48 atoms, 2 k-points, cell with vacuum) on 16 vCPUs (AMD EPYC), summing to 3.4 min.", "Together these used 11 vCPU-hours.", "These runs were for 5 cuts of its faces together."]}}